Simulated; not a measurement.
{"formula": "CsPb2Br5", "space_group": "I4/mcm", "property": "a U for most anions' p and metals' d shells, and the gap", "method": {"name": "ACBN0, starting from the crystal as relaxed in r²SCAN+rVV10", "program": "Octopus 16.4; Quantum ESPRESSO 7.5", "run_in": "PBEsol+U by ACBN0", "as_run": ["Octopus calculated a U, less its J, for each shell below, from its own orbitals and occupations by ACBN0, self-consistently in PBEsol, without spin or spin–orbit coupling and with no atom moved."], "by_quantity": ["band gap: PBEsol with ACBN0's U's"], "in_general": "ACBN0 gives most anions' p shells and most metals' filled or filling d shells a U, from their Hartree–Fock energy, self-consistently in PBEsol without spin–orbit coupling. Its orbitals aren't orthogonalised, which can change gaps by 1 eV. A magnet starts from its ground state's order, and its orbitals' states aren't searched. On 67 crystals, four magnetic, our tests missed measured gaps by 0.5 eV on average, and by up to 2.4. Octopus calculates the U's and the bands, and Quantum ESPRESSO checks the gap with the same U's. Our own scripts read the gaps from them."}, "notes": ["Octopus calculated a U, less its J, for each shell below, from its own orbitals and occupations by ACBN0, self-consistently in PBEsol, without spin or spin–orbit coupling and with no atom moved.", "The band edges were sought on the k-mesh, and at the ground state's own edges and nearest valleys."], "structure": {"cell": {"a": 8.452, "c": 14.983}, "sites": [["Cs", "4a", 0, 0, 0.25], ["Pb", "8h", 0.1653, 0.6653, 0], ["Br", "4c", 0, 0, 0], ["Br", "16l", 0.1527, 0.6527, 0.3691]], "relaxed_in": "r²SCAN+rVV10", "starting_structure": "a calculated one from the Materials Project"}, "values": {"band_gap_by_ACBN0_in_eV": 3.94, "mean_U_of_the_most_electronegative_anion's_p_shell_by_ACBN0_in_eV": 4.5}, "notes_on_the_results": {"notes": ["Hubbard U: Pb 5d 14.68, Br1 4p 4.51 and Br2 4p 4.54 eV. No other shell gets one. A state counts towards a U by its share on that shell, so the U is smaller, often by half, where the shell's band mixes with another.", "Band gap: those U's give 3.94 eV (Quantum ESPRESSO, which checks it, gives 3.94 eV). It is indirect, and the least direct one is 4.19 eV. In plain PBEsol, on the same structure, the gap is 2.93 eV."]}, "run_times": {"this_calculation": ["Octopus, PBEsol ACBN0 self-consistent DFT+U ground state with a second run without U (16 atoms, 2×2×2 k-mesh, 56×50×56 real-space grid): 51 min on 16 vCPUs (AMD EPYC)."]}}